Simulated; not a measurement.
{"formula": "SrZnIrO5", "space_group": "C2/c", "property": "dielectric response", "method": {"name": "r²SCAN finite displacements for the vibrations and the Born charges, by forces and Berry phases, and HSE06 perturbation theory for the electronic permittivity, at 0 K, in its magnetic order", "program": "dft", "known_error": "In our tests of this method on magnetic insulators in which HSE06 gave a value, most of them with a U, the electronic permittivity was typically 5% from the measured one (12 crystals, whose mean errors reached 10%), and the static one typically 7% (15, many measured at room temperature, whose mean errors reached 21%), but no tested crystal had a moment on a 4d or 5d metal."}, "notes": ["Perturbation theory here doesn't take r²SCAN with spin, so the electronic permittivity is HSE06's, on the same structure.", "The indices and the reflectance, at normal incidence, hold well below the gap and above the vibrations, and the polarisability is by Clausius and Mossotti's relation. A single permittivity is a mean over directions, and the single index and the reflectance follow from the mean electronic permittivity. The principal indices are listed lowest first, and the birefringence is their spread.", "Tensors have x along a and y in the plane of a and b, and a Born tensor is that of the atom at its site's listed position, with a row for each direction of the field. An element's sites are numbered in the structure's order.", "The listed frequencies are harmonic, at Γ and transverse, with each degenerate set given once. Stability away from Γ wasn't calculated.", "The values leave out spin–orbit coupling.", "The remaining notes are on the crystal's structure and ground state.", "With spin–orbit coupling a gap in r²SCAN is usually too narrow, so it needn't be nearer the real one than the gap without.", "The magnetic orders were compared without spin–orbit coupling, which is strong on Ir, and can change which is lowest.", "r²SCAN can choose the wrong magnetic order, or give one to a crystal that really has none."], "caution": "Some of these results are doubtful; see the notes after them.", "values": {"static_permittivity": 23.7, "electronic_permittivity": 6.69, "ionic_permittivity": 17.0, "refractive_index": 2.59, "principal_refractive_indices": [2.478, 2.487, 2.785], "birefringence": 0.307, "reflectance_below_the_gap": 0.196, "electronic_polarisability_Å3_per_formula_unit": 16.3, "static_permittivity_tensor": [[28.2, 0, -6.7], [0, 16.4, 0], [-6.7, 0, 26.5]], "electronic_permittivity_tensor": [[6.24, 0, -0.39], [0, 6.19, 0], [-0.39, 0, 7.66]], "born_charges_e": [{"site": "Sr", "mean": 2.69, "tensor": [[3.02, 0, 0.27], [0, 2.82, 0], [0.73, 0, 2.24]]}, {"site": "Zn", "mean": 2.72, "tensor": [[2.43, 0, 1.0], [0, 3.25, 0], [-0.11, 0, 2.47]]}, {"site": "Ir", "mean": 7.98, "tensor": [[7.35, -0.26, -1.75], [0.89, 6.33, 0.04], [-0.59, 1.77, 10.27]]}, {"site": "O1", "mean": -3.44, "tensor": [[-1.88, 0, 2.1], [0, -1.71, 0], [2.27, 0, -6.72]]}, {"site": "O2", "mean": -2.36, "tensor": [[-1.61, -0.13, 0.1], [-0.6, -3.41, -0.41], [-0.28, -1.2, -2.06]]}, {"site": "O3", "mean": -2.62, "tensor": [[-3.85, -0.81, -0.91], [-1.18, -1.94, -0.54], [-0.87, -0.49, -2.07]]}], "infrared_active_frequencies_cm-1": [53, 109, 125, 148, 161, 166, 186, 192, 217, 282, 299, 314, 342, 363, 367, 372, 428, 435, 469, 561, 596, 601, 677, 708], "permittivity_that_each_adds": [4.23, 0.66, 0.16, 0.32, 1.22, 0.39, 0.72, 1.21, 0.0, 2.51, 0.15, 0.19, 0.4, 0.21, 0.42, 0.2, 0.37, 0.79, 0.0, 0.61, 0.64, 1.25, 0.35, 0.04], "other_optical_frequencies_cm-1": [38, 76, 118, 124, 171, 174, 217, 236, 237, 298, 344, 353, 391, 409, 463, 497, 587, 617, 649, 734, 798], "highest_polar_longitudinal_frequency_cm-1": 809}, "structure": {"cell": {"a": 6.605, "b": 9.383, "c": 7.229, "beta": 111.18}, "sites": [["Sr", "4e", 0, 0.3392, 0.25], ["Zn", "4e", 0, 0.6876, 0.25], ["Ir", "4a", 0, 0, 0], ["O", "4e", 0, 0.069, 0.25], ["O", "8f", 0.1, 0.1883, 0.5923], ["O", "8f", 0.2021, 0.4419, 0.9364]], "relaxed_in": "r²SCAN", "starting_structure": "a calculated one from the Alexandria database"}, "ground_state": {"method": "r²SCAN", "program": "dft", "energy_above_hull_meV_per_atom": 29, "magnetic_order": "antiferromagnetic"}, "notes_on_the_results": {"notes": ["Of the 17.0 that the ions add to the mean permittivity, 4.23 comes from the vibration at 53 cm⁻¹ (kinetic energy 74% Sr and 18% Ir) and 2.51 from that at 282 cm⁻¹ (82% O). The polar vibrations' mean frequency, weighted by what each adds and taken over inverse squares, is 98 cm⁻¹.", "The lowest optical vibration's kinetic energy is 89% Sr, and the highest one's 100% O.", "Where the gap without exact exchange is narrow or closed, as it is here, HSE06's electronic permittivity can be far off.", "Whether it has a gap depends on its magnetic state, since it is a metal in at least one other that was tried.", "The structure's symmetry forbids piezoelectricity.", "For comparison, the crystal was relaxed again and calculated wholly in PBEsol, with a U of 2.5 eV on Ir. Its volume there is 1.0% smaller. Its gap on the k-mesh is then 0.25 eV. That gives a mean electronic permittivity of 14.56 and a static one of 31.9, with the lowest vibration at 30 cm⁻¹. That relaxation, and any run in PBEsol with phonons or Berry phases, count in this record's times, but not in its values.", "The remaining notes are on the crystal's structure and ground state.", "The ground state's band edges weren't searched for again with spin–orbit coupling, so its gap with that may be too wide.", "Without a U, the gap in r²SCAN of a compound with moments on an open d shell can be several times too narrow."]}, "run_times": {"this_property": ["r²SCAN finite-difference Γ-point phonons with their ground state (32 atoms, 90 k-points, spin-polarised): 9.8 min on 16 vCPUs (AMD EPYC).", "r²SCAN single point with Berry-phase polarisation, 25 runs (32 atoms, 120 k-points, spin-polarised): 25 s to 2.6 min each on 16 vCPUs, summing to 40 min.", "HSE06 single point (32 atoms, 24 k-points, spin-polarised): 76 s on 16 vCPUs (AMD EPYC).", "HSE06 DFPT permittivity and Born charges with their ground state (32 atoms, 24 k-points, further k-points of its own for the field's response, spin-polarised): 32 min on 32 vCPUs (Intel Xeon).", "PBEsol+U single point, 6 runs (32 atoms, 24 k-points, spin-polarised): 21 to 28 s each on 4 vCPUs (AMD EPYC), summing to 2.4 min.", "PBEsol+U single point, 2 runs (32 atoms, spin-polarised): 18 s (90 k-points) and 28 s (96 k-points) on 16 vCPUs (AMD EPYC).", "PBEsol+U search for the lowest filling of the orbitals (32 atoms, 8 k-points, spin-polarised, light settings): 20 s on 4 vCPUs (AMD EPYC).", "PBEsol+U relaxation (32 atoms, 48 k-points, spin-polarised, 6 steps): 26 s on 16 vCPUs (AMD EPYC).", "PBEsol+U single point with band energies, 2 runs (32 atoms, 90 k-points, spin-polarised): 31 s (bands at 47 k-points) and 54 s (bands at 124 k-points) on 16 vCPUs (AMD EPYC).", "PBEsol+U DFPT Γ-point phonons, permittivity and Born charges with their ground state (32 atoms, 90 k-points, further k-points of its own for the field's response, spin-polarised): 10 min on 16 vCPUs (Intel Xeon).", "Together these used 34 vCPU-hours."]}}